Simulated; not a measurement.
{"formula": "CoMnTeO6", "space_group": "P4_2nm", "property": "effective masses", "method": {"name": "r²SCAN+U without spin–orbit coupling or phonons, as the bare bands' conductivity masses, averaged over each edge's carriers at 300 K", "program": "The DFT code and BoltzTraP2 26.3.1", "known_error": "We have no test on magnets, whose masses depend strongly on the functional and the U."}, "notes": ["A carrier's mass is the harmonic mean over directions.", "The distance to the next band is the least at one k-point, among the states within 0.1 eV of the edge.", "A density-of-states mass is that of one band with both spins which would hold as many carriers.", "The moments are held in their order, which a real crystal may have lost at 300 K. Another order, even of nearly the same energy, can halve or double a heavy mass.", "These masses can depend strongly on the U, and with the same U two codes differed by a quarter in one of our tests. Real carriers in such a crystal may hop as small polarons, which are left out.", "The remaining notes are on the crystal's structure and ground state.", "In our tests on oxides, the gap in r²SCAN with a U missed measured ones by 0.5 eV on average, and was about as often too wide as too narrow.", "r²SCAN+U can choose the wrong magnetic order, or give one to a crystal that really has none."], "caution": "Some of these results are doubtful; see the notes after them.", "structure": {"cell": {"a": 4.555, "c": 9.032}, "sites": [["Co", "2a", 0, 0, 0], ["Mn", "2a", 0, 0, 0.3306], ["Te", "2a", 0, 0, 0.6674], ["O", "4c", 0.2012, 0.2012, 0.8258], ["O", "4c", 0.1997, 0.1997, 0.1737], ["O", "4c", 0.1871, 0.1871, 0.4979]], "relaxed_in": "r²SCAN+U (U = 2.3 eV on Co and 1.7 eV on Mn)", "starting_structure": "a calculated one from the Alexandria database"}, "values": {"electron_mass_mₑ": 0.59, "electron_masses_by_direction_mₑ": {"in the ab plane": 0.43, "along c": 2.2}, "electron_density_of_states_mass_mₑ": 0.4, "effective_density_of_conduction_states_at_300_K_per_cm3": 6.4e+18, "conduction_bottom_at": "A", "distance_to_the_next_conduction_band_of_its_spin_eV": 0.1, "distance_to_the_conduction_bottom_of_the_other_spin_eV": 1.15, "hole_mass_mₑ": 2.8, "hole_masses_by_direction_mₑ": {"in the ab plane": 2.5, "along c": 3.8}, "hole_density_of_states_mass_mₑ": 5.2, "effective_density_of_valence_states_at_300_K_per_cm3": 2.9e+20, "valence_top_at": "X", "distance_to_the_next_valence_band_of_its_spin_eV": 0.0, "distance_to_the_valence_top_of_the_other_spin_eV": 0.04}, "ground_state": {"method": "r²SCAN+U", "program": "dft", "energy_above_hull_meV_per_atom": 0, "magnetic_order": "ferromagnetic"}, "notes_on_the_results": {"notes": ["Two bands of one spin meet at the valence top.", "HSE06 puts the valence top at Z, so the holes' masses may differ from these.", "The gap of these bands, 0.50 eV, is well under HSE06's, 1.12, but HSE06 can overstate the gaps of such compounds, so either may be the nearer.", "The real crystal may be a metal, without these band edges.", "The remaining notes are on the crystal's structure and ground state.", "The gap depends on the magnetic order: on the k-points of the final runs in r²SCAN+U, an order with opposed spins at +15.7 meV per Co or Mn atom has a gap about 0.5 eV wider than the given order's."]}, "run_times": {"this_property": ["r²SCAN+U single point with band energies, 7 runs (18 atoms, 256 k-points, spin-polarised): from 17 s (bands at 1 k-point) to 77 s (bands at 320 k-points) on 16 vCPUs (AMD EPYC), summing to 5.4 min.", "BoltzTraP2, band interpolation and Boltzmann transport (18 atoms, 8 bands, 527 irreducible k-points): 19 s on 4 vCPUs (AMD EPYC).", "Together these used 88 vCPU-minutes."]}}